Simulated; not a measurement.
{"formula": "Hf6CoAs2", "space_group": "P-62m", "property": "electric field gradients and quadrupole couplings", "method": {"name": "r²SCAN", "program": "dft", "known_error": "In our tests on 74 crystals, 83 quadrupole couplings of various elements lay typically 10% from the measured ones, and within 25% four times in five, though small ones can be far off."}, "notes": ["The gradients are for atoms at rest. Vzz is the tensor's principal value of largest size. A coupling is the size of eQVzz/h, for the isotope's tabulated quadrupole moment Q (Stone, IAEA, INDC(NDS)-0833, 2021). A site's number counts its element's sites in the structure's order.", "Spin–orbit coupling is left out, which can move the gradients at and beside Hf. In our tests it moved some heavy elements' by next to nothing, and Bi's in Bi₂Se₃ by over half.", "The remaining notes are on the crystal's structure and ground state.", "r²SCAN puts the magnetic metals Cr, Fe and Co too low in energy beside many of their compounds, so one that has been made can seem unstable, most of all where that element is among its competing phases."], "caution": "Some of these results are doubtful; see the notes after them.", "structure": {"cell": {"a": 7.43, "c": 3.503}, "sites": [["Hf", "3f", 0.409, 0, 0], ["Hf", "3g", 0.7538, 0, 0.5], ["Co", "1a", 0, 0, 0], ["As", "2d", "1/3", "2/3", 0.5]], "relaxed_in": "r²SCAN", "starting_structure": "a calculated one from the Open Quantum Materials Database"}, "values": {"sites": {"Hf1": {"Vzz_1e21_V_per_m2": -16.4, "asymmetry": 0.87, "isotope": "177Hf", "quadrupole_coupling_size_MHz": 1340, "highest_NQR_line_MHz": 264}, "Hf2": {"Vzz_1e21_V_per_m2": -13.9, "asymmetry": 0.19, "isotope": "177Hf", "quadrupole_coupling_size_MHz": 1136, "highest_NQR_line_MHz": 243}, "Co": {"Vzz_1e21_V_per_m2": 8.98, "asymmetry": 0.0, "isotope": "59Co", "quadrupole_coupling_size_MHz": 91.2, "highest_NQR_line_MHz": 19.5}, "As": {"Vzz_1e21_V_per_m2": -3.19, "asymmetry": 0.0, "Vzz_axis": "along c", "isotope": "75As", "quadrupole_coupling_size_MHz": 24.0, "highest_NQR_line_MHz": 12.0}}}, "ground_state": {"method": "r²SCAN", "program": "dft", "energy_above_hull_meV_per_atom": 3, "magnetic_order": "none"}, "notes_on_the_results": {"notes": ["By Löwdin's projections, As's p orbital along the axis of Vzz holds 1.28 electrons, and the two across it 1.26 each on average. These counts move charge from anions to cations, so they compare only between sites with like neighbours, and to about 0.03 electron. In our tests an imbalance of under 0.2 electron followed the gradient poorly.", "At Hf1, Hf2 and Co, a coarser mesh of k-points may change the gradient by up to a quarter, or by 0.04 × 10²¹ V/m² where it is small.", "Where the asymmetry is near 1, Vzz's sign and axis say little."]}, "run_times": {"this_property": ["r²SCAN single point with electric field gradients (9 atoms, 2,783 k-points): 35 s on 16 vCPUs (AMD EPYC).", "r²SCAN single point with electric field gradients (9 atoms, 1,458 k-points): 72 s on 4 vCPUs (AMD EPYC).", "r²SCAN single point (9 atoms, 686 k-points): 45 s on 4 vCPUs (AMD EPYC).", "Together these used 17 vCPU-minutes."]}}